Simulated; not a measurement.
{"formula": "YTaON2", "space_group": "P1", "property": "relaxed structure and formation energy", "method": {"name": "r²SCAN", "program": "dft", "known_error": "On compounds other than oxides and halides in our tests, it missed measured formation enthalpies by 0.06 eV per atom and volumes by 1.6% on average. Its competing phases and elements may have used any of our builds. Put on one zero, their energies agreed within 0.13 meV per atom in nine of ten, but about one magnetic run in fifty ended in another state."}, "notes": ["A learned potential took the relaxation's first steps, and DFT finished it. No distortion of lower symmetry was looked for, except any that an order of spins or orbitals brings, so the crystal may be unstable against one.", "The values with spin–orbit coupling rest on a further run, with no atom moved. All the others leave it out.", "The hull is built from a list of measured and predicted phases of these elements, in the same method. Most of those were relaxed by a learned potential and then loosely by DFT, which in a few left the potential's cell as it was.", "In our tests the cohesive energies of 22 transition metals missed by 0.4 eV per atom on average, and a compound carries its elements' errors in proportion.", "A label such as Y1 counts that element's sites, in the structure's order.", "The formation energy is relative to hcp Y (ferromagnetic in r²SCAN, unlike the real metal; the moments lower that metal by about 40 meV per Y atom), bcc Ta, O₂ molecules and N₂ molecules.", "The gap in r²SCAN is typically 20 to 30% too narrow, by our tests."], "structure": {"cell": {"a": 5.502, "b": 9.723, "c": 9.725, "alpha": 71.82, "beta": 90, "gamma": 90.01}, "sites": [["Y", "1a", 0, 0, 0], ["Y", "1a", 0.0026, 0.4986, 0.5035], ["Y", "1a", 0.4644, 0.2557, 0.7421], ["Y", "1a", 0.4731, 0.7609, 0.2452], ["Y", "1a", 0.4958, 0.0633, 0.437], ["Y", "1a", 0.506, 0.5645, 0.9366], ["Y", "1a", 0.9655, 0.3075, 0.1937], ["Y", "1a", 0.9724, 0.8047, 0.6988], ["Ta", "1a", 0.004, 0.4157, 0.8454], ["Ta", "1a", 0.0049, 0.6509, 0.0967], ["Ta", "1a", 0.4647, 0.1511, 0.0895], ["Ta", "1a", 0.4957, 0.4221, 0.334], ["Ta", "1a", 0.5031, 0.6578, 0.5873], ["Ta", "1a", 0.5025, 0.9076, 0.8532], ["Ta", "1a", 0.9617, 0.1513, 0.5873], ["Ta", "1a", 0.9949, 0.8968, 0.3596], ["O", "1a", 0.1743, 0.0446, 0.774], ["O", "1a", 0.2683, 0.2867, 0.5303], ["O", "1a", 0.3648, 0.2646, 0.2446], ["O", "1a", 0.3684, 0.7667, 0.7415], ["O", "1a", 0.6758, 0.3366, 0.9852], ["O", "1a", 0.7688, 0.093, 0.2254], ["O", "1a", 0.8665, 0.3007, 0.7064], ["O", "1a", 0.8666, 0.8097, 0.2005], ["N", "1a", 0.082, 0.0162, 0.4899], ["N", "1a", 0.0848, 0.5175, 0.9878], ["N", "1a", 0.1742, 0.536, 0.2758], ["N", "1a", 0.1738, 0.73, 0.4682], ["N", "1a", 0.1768, 0.2312, 0.9699], ["N", "1a", 0.2716, 0.7918, 0.0202], ["N", "1a", 0.2745, 0.9855, 0.2174], ["N", "1a", 0.2759, 0.4814, 0.7196], ["N", "1a", 0.5826, 0.5486, 0.4547], ["N", "1a", 0.5841, 0.0535, 0.9542], ["N", "1a", 0.6732, 0.838, 0.4714], ["N", "1a", 0.6737, 0.0322, 0.6683], ["N", "1a", 0.6754, 0.5311, 0.1677], ["N", "1a", 0.7739, 0.279, 0.4213], ["N", "1a", 0.773, 0.5824, 0.7276], ["N", "1a", 0.7748, 0.7826, 0.9206]], "relaxed_in": "r²SCAN", "before_relaxation": {"source": "a calculated one from the Open Quantum Materials Database", "space_group": "P1", "cell": {"a": 5.506, "b": 9.743, "c": 9.744, "alpha": 71.87, "beta": 90, "gamma": 90}, "sites": [["Y", "1a", 0, 0, 0], ["Y", "1a", 0.001, 0.4994, 0.5035], ["Y", "1a", 0.4626, 0.2557, 0.7431], ["Y", "1a", 0.4704, 0.7601, 0.2457], ["Y", "1a", 0.4955, 0.0636, 0.4369], ["Y", "1a", 0.5048, 0.5656, 0.936], ["Y", "1a", 0.9639, 0.3094, 0.1932], ["Y", "1a", 0.9691, 0.8058, 0.6969], ["Ta", "1a", 0.0027, 0.4158, 0.8453], ["Ta", "1a", 0.0027, 0.6516, 0.0961], ["Ta", "1a", 0.4644, 0.1513, 0.0896], ["Ta", "1a", 0.4941, 0.4221, 0.3342], ["Ta", "1a", 0.5007, 0.6581, 0.5871], ["Ta", "1a", 0.5014, 0.9083, 0.8527], ["Ta", "1a", 0.9614, 0.1519, 0.5869], ["Ta", "1a", 0.9934, 0.8977, 0.3587], ["O", "1a", 0.1745, 0.045, 0.7738], ["O", "1a", 0.2692, 0.2875, 0.5293], ["O", "1a", 0.3631, 0.2647, 0.2436], ["O", "1a", 0.3666, 0.7671, 0.7407], ["O", "1a", 0.6756, 0.3373, 0.9846], ["O", "1a", 0.7699, 0.0929, 0.2256], ["O", "1a", 0.865, 0.3006, 0.706], ["O", "1a", 0.8648, 0.8095, 0.2], ["N", "1a", 0.0829, 0.0162, 0.4893], ["N", "1a", 0.0858, 0.5172, 0.9877], ["N", "1a", 0.1731, 0.5365, 0.2761], ["N", "1a", 0.1735, 0.7294, 0.4676], ["N", "1a", 0.1764, 0.2308, 0.9686], ["N", "1a", 0.2723, 0.7922, 0.0198], ["N", "1a", 0.274, 0.9852, 0.2167], ["N", "1a", 0.2769, 0.4818, 0.7189], ["N", "1a", 0.5832, 0.5489, 0.4539], ["N", "1a", 0.5854, 0.054, 0.9533], ["N", "1a", 0.6724, 0.8388, 0.4715], ["N", "1a", 0.6732, 0.0316, 0.6671], ["N", "1a", 0.6751, 0.5312, 0.1665], ["N", "1a", 0.7732, 0.2792, 0.4205], ["N", "1a", 0.7735, 0.5826, 0.7273], ["N", "1a", 0.7758, 0.7823, 0.9202]]}}, "values": {"formation_energy_eV_per_atom": -2.245, "energy_above_hull_meV_per_atom": 3, "cohesive_energy_eV_per_atom": 7.14, "band_gap_eV": 2.2, "gap_is_direct": false, "least_direct_gap_eV": 2.24, "density_g_per_cm3": 8.43, "volume_Å3_per_atom": 12.36, "magnetic_order": "none", "formation_energy_with_spin_orbit_eV_per_atom": -2.243, "band_gap_with_spin_orbit_eV": 2.15, "least_direct_gap_with_spin_orbit_eV": 2.19, "dimensions_of_bonding": 3, "is_polar": true, "nearest_neighbours_Å": {"Ta–N": 1.91, "Ta–O": 2.1, "Y–O": 2.23, "Y–N": 2.33}, "neighbours": {"Y1": "3 O (1 at 2.31, 1 at 2.35 and 1 at 2.91 Å) and 5 N at 2.36 to 2.76 Å [1 more N at 3.26 Å]", "Y2": "6 N at 2.33 to 2.85 Å and 2 O at 2.41 and 2.47 Å [1 more N at 3.24 Å]", "Y3": "4 O (2 at 2.26, 1 at 2.54 and 1 at 2.95 Å) and 4 N at 2.38 to 2.75 Å [1 more O at 3.32 Å]", "Y4": "1 O at 2.23 Å and 7 N at 2.38 to 2.80 Å [1 more N at 3.38 Å]", "Y5": "5 N at 2.33 to 2.76 Å and 3 O (1 at 2.36, 1 at 2.49 and 1 at 2.89 Å) [1 more N at 3.28 Å]", "Y6": "2 O at 2.31 and 2.39 Å and 6 N at 2.36 to 2.89 Å [1 more N at 3.23 Å]", "Y7": "3 O (1 at 2.26, 1 at 2.28 and 1 at 2.52 Å) and 5 N at 2.39 to 2.83 Å [1 more O at 3.35 Å]", "Y8": "2 O at 2.23 and 2.88 Å and 6 N at 2.36 to 2.79 Å [1 more N at 3.34 Å]", "Ta1, Ta4, Ta6 and Ta8": "4 N at 1.91 to 2.10 Å and 2 O at 2.10 to 2.32 Å [TaN₄O₂ octahedron, uneven bonds, angles 82 to 98°]", "Ta2 and Ta5": "5 N at 1.96 to 2.19 Å and 1 O at 2.22 to 2.23 Å [TaN₅O octahedron, uneven bonds, angles 81 to 97°]", "Ta3 and Ta7": "3 N at 1.96 to 2.00 Å and 3 O at 2.10 to 2.20 Å [TaN₃O₃ octahedron, angles 82 to 97°]", "O1, O2, O5 and O6": "2 Ta at 2.10 to 2.32 Å and 3 Y (2 at 2.26 to 2.54 and 1 at 2.88 to 2.95 Å)", "O3, O4, O7 and O8": "2 Ta at 2.10 to 2.23 Å and 2 Y at 2.23 to 2.41 Å", "N1, N2, N9 and N10": "2 Ta at 1.96 to 2.02 Å (145 to 153° apart) and 2 Y at 2.35 to 2.48 Å", "N3, N5, N11 and N12": "2 Ta at 1.98 to 2.07 Å (138 to 146° apart) and 3 Y (1 at 2.33 to 2.38 and 2 at 2.67 to 2.83 Å)", "N4 and N13": "2 Ta (1 at 1.91 and 1 at 2.15 Å) and 3 Y (1 at 2.36 and 2 at 2.65 to 2.80 Å)", "N6 and N15": "2 Ta at 1.99 to 2.10 Å (152° apart) and 3 Y (2 at 2.36 to 2.47 and 1 at 2.85 to 2.89 Å)", "N7 and N14": "2 Ta at 1.99 to 2.07 Å (153° apart) and 3 Y at 2.38 to 2.80 Å", "N8 and N16": "2 Ta (1 at 1.91 and 1 at 2.19 Å) and 3 Y at 2.37 to 2.79 Å"}, "shortest_distances_of_other_pairs_Å": {"Y–Ta": 3.14, "Y–Y": 3.74, "Ta–Ta": 3.78}, "lowest_mixture_of_other_formulas": [{"formula": "YTa2N4", "space_group": "Cmcm", "share_of_atoms": 0.467, "formation_energy_eV_per_atom": -1.567, "structure_is_from": "OQMD"}, {"formula": "Y2O3", "space_group": "Ia-3", "share_of_atoms": 0.333, "formation_energy_eV_per_atom": -3.871, "structure_is_from": "the Materials Project"}, {"formula": "Ta3N5", "space_group": "Cmcm", "share_of_atoms": 0.178, "formation_energy_eV_per_atom": -1.274, "structure_is_from": "the Materials Project"}, {"formula": "N2", "space_group": "Pa-3", "share_of_atoms": 0.022, "formation_energy_eV_per_atom": -0.016, "structure_is_from": "the Materials Project"}], "energy_above_that_mixture_meV_per_atom": 3}, "measured": ["Measured on YTaN2O (alloy, Pnma): band gap 2.1 eV (diffuse reflectance)."], "notes_on_the_results": {"notes": ["Through its 1 to 4 O and 4 to 7 N, each Y shares faces with 2 Ta, edges with 4 Y and 4 Ta, and corners with 6 Y and 2 Ta. Through its 1 to 3 O and 3 to 5 N, each Ta shares faces with 2 Y, edges with 4 Y, and corners with 2 Y and 6 Ta (Ta–N/O–Ta 136 to 153°).", "Learned potentials relaxed some other structures of this formula and put them higher, and DFT didn't calculate them. The nearest is in space group C2/m, and is estimated to lie about 95 meV per atom higher.", "The relaxed crystal is itself among the listed phases, one built by analogy with a form of LaTaON₂.", "No moments survive from a start with parallel spins.", "The band gap is indirect, from the zone-boundary point k = (0, 0, 0.5) to Γ. The least direct gap lies at Γ. Here k is in the reciprocal axes of the conventional cell."]}, "run_times": {"relaxation_and_ground_state": ["The learned potential PET-MAD, first guess at the structure, which DFT may not use (40 atoms): 22 s on 4 vCPUs (AMD EPYC).", "r²SCAN single point, 2 runs (40 atoms): 30 s (24 k-points, spin-polarised) and 46 s (84 k-points) on 16 vCPUs (AMD EPYC).", "r²SCAN single point (40 atoms, 12 k-points): 25 s on 4 vCPUs (AMD EPYC).", "r²SCAN relaxation (40 atoms, 24 k-points, 7 steps): 34 s on 16 vCPUs (AMD EPYC).", "r²SCAN single point with band energies, 2 runs (40 atoms, 16 k-points): 24 s (bands at 36 k-points) and 64 s (bands at 107 k-points) on 16 vCPUs (AMD EPYC).", "r²SCAN+SOC single point with band energies (40 atoms, 12 k-points, bands at 14 k-points): 49 s on 16 vCPUs (AMD EPYC).", "Together these used 69 vCPU-minutes."]}}